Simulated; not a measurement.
{"formula": "Sr2HoNbO6", "space_group": "P2_1/c", "property": "lattice thermal conductivity", "of": {"temperature_K": 300}, "method": {"name": "the phonons' Boltzmann equation with three-phonon, four-phonon and isotope scattering, and wave-like tunnelling between branches, on forces from r²SCAN", "program": "Our DFT code, phono3py 4.13 and FourPhonon 1.3, with our own scripts for the force constants", "known_error": "In our test of r²SCAN near 300 K on 44 crystals that are bonded in three dimensions, it lay typically 13% above single crystals' measured values and 50% above polycrystals', and one in ten was off by a factor of 2."}, "notes": ["The crystal is taken as perfectly ordered, and any mixing of its elements on one kind of site, as in a solid solution, would usually lower the conductivity, and greatly if their masses differ widely.", "The conductivity is a mean over directions, for the perfect lattice as it is at 0 K, whether or not that survives to this temperature.", "The force constants were fitted to the forces in 70 randomly displaced supercells, with Born charges found by perturbation theory in our DFT code with r²SCAN.", "The strongest bonds set the cubic forces' share, which says little of a loosely held atom.", "The carriers' medians are weighted by the heat that each mode carries, and that of the free path needn't be the product of the other two. These medians follow whichever modes still carry the heat, so more scattering can raise them.", "Branches are counted from the lowest at each wavevector.", "The phonons' mesh has 405 wavevectors, and a listed mode's share of the heat is that of all its equivalent wavevectors together. The modes nearest Γ also stand for the longer waves that the mesh misses, so their shares, and those of the lowest frequencies, depend on the mesh.", "Tunnelling between branches is in the conductivity, and is left out of the shares of the heat and of the medians.", "The 4f levels of Ho, which scatter phonons and hold heat in a real crystal, are left out.", "Wavevectors q are in the reciprocal axes of the conventional cell.", "Our tests of these vibrations against measurement had no crystal with a partly filled 4f shell in the core.", "The remaining notes are on the crystal's structure and ground state.", "Ho is calculated as trivalent, with its 4f electrons held in the core, so their moment and levels are left out. Its PAW file is pslibrary's, regenerated with an added f projector that was set by agreement with VASP.", "The gap in r²SCAN is usually too narrow, but the 4f levels that are left out, above all Pr's and Tb's, can really lie inside a wide gap, and make the real one narrower still."], "structure": {"cell": {"a": 5.797, "b": 5.87, "c": 10.049, "beta": 125.04}, "sites": [["Sr", "4e", 0.2579, 0.0362, 0.7497], ["Ho", "2a", 0, 0, 0], ["Nb", "2d", 0.5, 0, 0.5], ["O", "4e", 0.1848, 0.0229, 0.2646], ["O", "4e", 0.2668, 0.6984, 0.0406], ["O", "4e", 0.3479, 0.2253, 0.0439]], "relaxed_in": "r²SCAN", "starting_structure": "a calculated one from the Open Quantum Materials Database"}, "values": {"conductivity_W_per_m_K": 2.8, "conductivity_by_axis_W_per_m_K": {"a": 2.8, "b": 2.8, "c": 2.8}, "principal_conductivities_W_per_m_K": [2.7, 2.8, 3.0], "isotopically_pure_conductivity_W_per_m_K": 2.8, "conductivity_in_100_nm_grains_W_per_m_K": 2.2, "frequency_below_which_heat_is_carried_in_100_nm_grains_cm-1": {"50%": 72, "90%": 223}, "percent_of_heat_by_the_lowest_three_branches_in_100_nm_grains": 54, "lattice_thermal_diffusivity_mm2_per_s": 1.2, "isochoric_heat_capacity_MJ_per_m3_K": 2.43, "heat_carriers": {"median_free_path_nm": 20, "median_speed_km_per_s": 2.8, "median_lifetime_ps": 6.8, "percent_of_heat_capacity_that_carries_half_the_heat": 0.51}, "frequency_below_which_heat_is_carried_cm-1": {"50%": 60, "90%": 178}, "percent_of_heat_by_frequency_cm-1": {"0 to 50": 41, "50 to 100": 29, "100 to 150": 17, "150 to 200": 5, "200 to 250": 2, "250 to 300": 1, "300 to 350": 2, "over 350": 4}, "percent_of_heat_by_branch": {"1": 22, "2": 19, "3": 24, "4": 1, "5": 2, "6": 1, "7 to 60": 32}, "modes_that_carry_the_most_heat": [{"branch": 3, "at": "q = (0, 1/9, 0)", "equivalent_wavevectors": 2, "frequency_cm-1": 39, "speed_km_per_s": 5.9, "lifetime_ps": 21, "percent_of_heat": 3.7}, {"branch": 3, "at": "q = (1/9, 0, 0)", "equivalent_wavevectors": 2, "frequency_cm-1": 48, "speed_km_per_s": 5.8, "lifetime_ps": 18, "percent_of_heat": 3.5}, {"branch": 3, "at": "q = (1/9, 0, −1/5)", "equivalent_wavevectors": 2, "frequency_cm-1": 45, "speed_km_per_s": 6.0, "lifetime_ps": 16, "percent_of_heat": 3.4}, {"branch": 3, "at": "q = (0, 1/9, 1/5)", "equivalent_wavevectors": 4, "frequency_cm-1": 64, "speed_km_per_s": 5.9, "lifetime_ps": 9.6, "percent_of_heat": 3.3}, {"branch": 3, "at": "q = (0, 0, 1/5)", "equivalent_wavevectors": 2, "frequency_cm-1": 52, "speed_km_per_s": 6.2, "lifetime_ps": 13, "percent_of_heat": 3.0}, {"branch": 3, "at": "q = (1/9, 1/9, −1/5)", "equivalent_wavevectors": 4, "frequency_cm-1": 60, "speed_km_per_s": 5.8, "lifetime_ps": 8.8, "percent_of_heat": 2.8}, {"branch": 1, "at": "q = (0, 1/9, 0)", "equivalent_wavevectors": 2, "frequency_cm-1": 22, "speed_km_per_s": 3.4, "lifetime_ps": 46, "percent_of_heat": 2.7}, {"branch": 3, "at": "q = (1/9, 1/9, 0)", "equivalent_wavevectors": 4, "frequency_cm-1": 63, "speed_km_per_s": 5.7, "lifetime_ps": 6.8, "percent_of_heat": 2.2}], "heat_capacity_weighted_anharmonic_linewidth_percent_of_frequency": 3.4, "cubic_forces_at_classical_thermal_displacements_percent_of_harmonic": 15, "four_phonon_percent_of_heat_carrying_phonons_scattering": 12, "tunnelling_percent_of_conductivity": 17}, "ground_state": {"method": "r²SCAN", "program": "our DFT code", "energy_above_hull_meV_per_atom": 0, "magnetic_order_without_4f_moments": "none"}, "notes_on_the_results": {"notes": ["The direction of the lowest principal value lies 22° from a.", "The conductivity would be 12% higher without four-phonon scattering, and unchanged in the relaxation-time approximation.", "Our own correction for the longest sound waves, which phono3py's mesh samples poorly, gives 14% of the conductivity.", "The grains' walls are taken to scatter every phonon. The conductivity in grains includes 0.47 W/(m K) of tunnelling, which was calculated again with the walls' scattering added to the modes' widths.", "Tunnelling isn't calculated again for the mean values without four-phonon scattering and with one isotope of each element, but is held at 0.47 W/(m K).", "By the fitted force constants, the lowest optical mode at Γ is 86 cm⁻¹, with 41% of its kinetic energy on Ho, 38% on Sr and 14% on O; and the lowest mode of the waves that double the cell, at q = (0, 0, 1/2), is 61 cm⁻¹, moving the atoms mostly along a, with 37% of its kinetic energy on Ho, 34% on Sr, 15% on O and 14% on Nb. A mode can be low because its atoms are heavy, so these shares needn't show which atom is held most loosely.", "A separate calculation of its harmonic spectrum, by frozen waves, found no imaginary mode at its own wavevectors."]}, "run_times": {"this_property": ["Drawing of randomly displaced supercells: 2 s on 4 vCPUs (AMD EPYC).", "Our DFT code, r²SCAN single point, 70 runs: from 9 s (60 atoms, 6 k-points) to 42 s (100 atoms, 9 k-points) on 16 vCPUs (AMD EPYC), summing to 18 min.", "Our DFT code, r²SCAN single point, 4 runs: from 19 s to 21 s (both of those: 80 atoms, 2 k-points) on 4 vCPUs (AMD EPYC), summing to 81 s.", "Our DFT code, r²SCAN DFPT permittivity and Born charges with their ground state (20 atoms, 36 k-points, 144-point k-mesh for the field's response in a reduced basis): 2.8 min on 16 vCPUs (AMD EPYC).", "phono3py and FourPhonon, phonon Boltzmann transport with three-phonon scattering and randomly sampled four-phonon processes, after a fit of force constants to given forces (20 atoms, 405 three-phonon q-points): 5.7 min on 16 vCPUs (Intel Xeon).", "Together these used 7.1 vCPU-hours."]}}